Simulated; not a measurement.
{"formula": "ScMg4Pt5", "space_group": "P4/mmm", "property": "optical response and colour of a metal", "method": {"name": "r²SCAN", "program": "dft", "known_error": "In our tests on 21 metals, its reflectance near 633 nm missed the measured one by 4 percentage points in the median, but by 19 to 28 in copper, TiN and AuAl₂, and in an earlier test by 38 in VN."}, "notes": ["The spectrum is that of independent particles, without local fields or spin–orbit coupling. The free electrons' damping isn't calculated, but taken as 0.1 eV. The transitions between bands are smeared by 0.1 eV, and their lifetimes, which would smooth peaks and dips, are left out.", "A reflectance is a flat surface's at normal incidence, and the colour is that of its mirror reflection in daylight. They and ε are means over polarisations. The film is free-standing and has that mean ε, and the sunlight is AM1.5G. The sphere is far smaller than the wavelength, and a value for a range is a mean over photon energy.", "The lowest plasmon is taken as the first energy at which ε₁ rises through zero with an ε₂ under 2, or under 5 if that zero is sharp. The strongest peak of energy loss can lie far higher. Over 8 eV ε₁ often grazes zero, so the plasmon can be many eV wide, and another zero could have counted. Its energy hasn't been tested against measurement."], "values": {"unscreened_plasma_energy_of_free_electrons_eV": 6.26, "least_unscreened_plasma_energy_over_polarisations_eV": 4.93, "polarisation_of_plasmon_and_onset": "across c", "lowest_plasmon_eV": 14.43, "interband_onset_eV": null, "reflectance_percent": {"450 nm": 58, "550 nm": 66, "633 nm": 69, "650 nm": 69}, "permittivity_at_633_nm": {"ε1": -13, "ε2": 16}, "interband_ε2": {"0.5 eV": 58, "0.75 eV": 36, "1 eV": 27, "1.25 eV": 25, "1.5 eV": 22, "2 eV": 15, "3 eV": 7.5, "5 eV": 7.5}, "plasmonic_quality_−ε1/ε2_at_633_nm": 0.79, "colour_CIELAB": {"L*": 85, "a*": -1, "b*": 7, "C*": 7}, "sunlight_absorbed_by_an_opaque_piece_percent": 29, "daylight_through_a_10_nm_film_percent": 30, "width_of_hyperbolic_range_eV": 0.0, "absorption_of_a_small_sphere_in_water_um2_per_um3": {"400 to 700 nm": 23, "700 to 1350 nm": 4.0}, "mean_interband_ε2_from_800_to_2500_nm": 31}, "structure": {"cell": {"a": 3.269, "c": 14.944}, "sites": [["Sc", "1a", 0, 0, 0], ["Mg", "2g", 0, 0, 0.2064], ["Mg", "2g", 0, 0, 0.4018], ["Pt", "1d", 0.5, 0.5, 0.5], ["Pt", "2h", 0.5, 0.5, 0.1031], ["Pt", "2h", 0.5, 0.5, 0.3021]], "relaxed_in": "r²SCAN", "starting_structure": "a calculated one from the Alexandria database"}, "ground_state": {"method": "r²SCAN", "program": "dft", "energy_above_hull_meV_per_atom": 15, "magnetic_order": "none"}, "notes_on_the_results": {"notes": ["The free electrons' plasma energy is 6.26 eV (6.8 across c and 4.9 along c). The plasmon is given for light polarised across c, where the crystal conducts best. That polarisation's ε₁ first rises through zero at 4.13 eV, but with an ε₂ of 6.0 that is too damped to count as a plasmon. The lowest zero that is sharp, or has little loss, is the plasmon at 14.43 eV.", "For light polarised across c, the ε₂ of the transitions between bands is already over 1 at 0.3 eV, the lowest energy that is looked at, so no onset is given. A clear window, in which it stays under 1 just above the plasmon, is looked for only where the plasmon lies under 5 eV.", "At 633 nm, depending on the polarisation, it reflects 70% across c and 67% along c, a contrast of 3 points.", "The absorption of a small sphere of it in water has no strong, clear peak between 0.5 and 5 eV, but rises to 61 μm² per μm³ by 5 eV. The sphere's plasmon needs ε₁ near −3.5 and a small ε₂.", "From 4.14 eV to 4.63 eV, ε₁ is negative for one polarisation and positive for another, and that is the widest of several such stretches. But to count as hyperbolic it has to be larger in size than ε₂ in both, and no such range is 0.05 eV wide. Within that stretch it comes nearest at 4.59 eV, where ε is 0.42 + 6.8i across c and −0.38 + 5.8i along c."]}, "run_times": {"this_property": ["r²SCAN single point with independent-particle optics (10 atoms, 507 k-points, 153 bands, k·p interpolation between the k-points): 1.7 min on 4 vCPUs (AMD EPYC)."]}}